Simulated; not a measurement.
{"material": "amorphous Al₀.₉Lu₀.₁O₁.₅ on GaN", "family": "amorphous insulators on GaN and silicon carbide", "design": {"channel": "GaN", "host": "Al", "guest": "Lu", "share": 0.1, "nitrogen": 0}, "what": "one periodic stack of amorphous Al₀.₉Lu₀.₁O₁.₅ and GaN(0001), with two interfaces", "formula": "Al45Ga120Lu5H18N120O84", "method": "Quenched from the melt with the learned potential PET-MAD, and partly relaxed in r²SCAN with the channel's inner planes held. The barriers use this stack's line-up, HSE06 edges for the channel, and dielectric-dependent PBE0 edges for the vibrating glass. The channel is two mirrored halves, whose backs are capped with hydrogen and face each other across a gap.", "check_against_measurements": {"summary": "Barriers for holes were compared with 18 photoemission values from three groups, mostly of simple oxides on GaN. A change of insulator within one group's values was 0.63 eV off, against 1.03 eV for predicting no change, but among the metal oxides alone it was hardly better than predicting no change. Barriers for electrons failed the same check (1.6 eV off, no better than no change), and oxynitrides, the interface's own dipole and the other properties are unchecked.", "properties": {"barrier for holes": {"bar": "missed, with an error in a change of 0.63 eV, where 0.5 was allowed and predicting no change gives 1.03", "least_change_taken_as_resolved": "0.65 eV"}}, "failed": {"barrier for electrons": "an error in a change of 1.63 eV, against a bar of 0.50 and 1.60 for predicting no change"}}, "known_limit": "Against 12 measured cases on GaN and SiC, ten of this method's conduction edges were within about 0.8 eV, as often high as low. MgO's was about 3 eV too low, and that of an oxide of Al and Ti 1.5 eV too high. So a change in the barrier for electrons between insulators was no better than predicting none.", "caveats": ["By our own rule, a cell is partly crystallised if its cations' strongest Bragg peak is over half a perfect crystal's. Glassy ones have 0.15 to 0.4 of it, and some lie between.", "The hybrid's gaps of these glasses can miss those of real films by about 2 eV either way. Silica's is 9.9 eV against a measured 8.9 (Afanas'ev and Stesmans, 2000), and MgO's barriers on GaN are 2.3 eV for holes and 0.1 for electrons, against a measured 1.2 and 2.8 (Supardan and colleagues, 2019)."], "against_photoemission": "This very pair wasn't compared. In the check's Al₂O₃ on GaN, the insulator's conduction edge over the channel's valence edge is 0.13 eV above the median of 3 series of measurements (whose values span 0.8 eV), and the barrier for holes is within 0.1 eV of the median of 2 series of measurements (whose values span 0.8 eV). This design may miss by another amount.", "quench_ps": 13.8, "partly_crystallised": false, "strongest_bragg_peak_of_the_cations": 0.172, "barriers_ev": {"electrons": 1.777, "holes": 1.909}, "r2scan_gap_at_one_k_point_ev": 2.429, "largest_force_left_ev_angstrom": 0.044, "structure_from_learned_potential": {"lattice_angstrom": [[9.567, 5.524, 0.0], [-9.567, 5.524, 0.0], [0.0, 0.0, 45.117]], "sites_fractional": [["Ga", 0.9989, 0.497, 0.623], ["Ga", 0.1639, 0.8307, 0.6202], ["Ga", 0.0039, 0.999, 0.6209], ["Ga", 0.171, 0.3426, 0.626], ["Ga", 0.3332, 0.6679, 0.617], ["Ga", 0.3398, 0.1667, 0.6224], ["Ga", 0.5049, 0.5077, 0.6222], ["Ga", 0.6727, 0.8354, 0.6213], ["Ga", 0.5058, 0.998, 0.6213], ["Ga", 0.6696, 0.3311, 0.6248], ["Ga", 0.8348, 0.6674, 0.6193], ["Ga", 0.8432, 0.169, 0.624], ["N", 0.1635, 0.6648, 0.6062], ["N", 0.3365, 0.9983, 0.6081], ["N", 0.1727, 0.1731, 0.6105], ["N", 0.3358, 0.4997, 0.6073], ["N", 0.5056, 0.834, 0.6069], ["N", 0.5037, 0.337, 0.6096], ["N", 0.6686, 0.669, 0.6063], ["N", 0.8381, 0.0002, 0.6076], ["N", 0.6732, 0.1663, 0.6085], ["N", 0.8326, 0.4969, 0.6085], ["N", 0.0021, 0.834, 0.6057], ["N", 0.0063, 0.3364, 0.6082], ["Ga", 0.1649, 0.6658, 0.5636], ["Ga", 0.3338, 0.9997, 0.5644], ["Ga", 0.1678, 0.1687, 0.5655], ["Ga", 0.3331, 0.4983, 0.5643], ["Ga", 0.5016, 0.8342, 0.5637], ["Ga", 0.5012, 0.3343, 0.5653], ["Ga", 0.6664, 0.667, 0.5637], ["Ga", 0.8339, 0.0005, 0.5645], ["Ga", 0.6686, 0.1673, 0.5651], ["Ga", 0.8332, 0.4987, 0.5649], ["Ga", 0.0002, 0.8336, 0.5633], ["Ga", 0.0013, 0.3338, 0.5651], ["N", 0.0, 0.5, 0.5501], ["N", 0.1667, 0.8333, 0.5501], ["N", 0.0, 0.0, 0.5501], ["N", 0.1667, 0.3333, 0.5501], ["N", 0.3333, 0.6667, 0.5501], ["N", 0.3333, 0.1667, 0.5501], ["N", 0.5, 0.5, 0.5501], ["N", 0.6667, 0.8333, 0.5501], ["N", 0.5, 0.0, 0.5501], ["N", 0.6667, 0.3333, 0.5501], ["N", 0.8333, 0.6667, 0.5501], ["N", 0.8333, 0.1667, 0.5501], ["Ga", 0.0, 0.5, 0.5068], ["Ga", 0.1667, 0.8333, 0.5068], ["Ga", 0.0, 0.0, 0.5068], ["Ga", 0.1667, 0.3333, 0.5068], ["Ga", 0.3333, 0.6667, 0.5068], ["Ga", 0.3333, 0.1667, 0.5068], ["Ga", 0.5, 0.5, 0.5068], ["Ga", 0.6667, 0.8333, 0.5068], ["Ga", 0.5, 0.0, 0.5068], ["Ga", 0.6667, 0.3333, 0.5068], ["Ga", 0.8333, 0.6667, 0.5068], ["Ga", 0.8333, 0.1667, 0.5068], ["N", 0.1667, 0.6667, 0.4926], ["N", 0.3333, 1.0, 0.4926], ["N", 0.1667, 0.1667, 0.4926], ["N", 0.3333, 0.5, 0.4926], ["N", 0.5, 0.8333, 0.4926], ["N", 0.5, 0.3333, 0.4926], ["N", 0.6667, 0.6667, 0.4926], ["N", 0.8333, 1.0, 0.4926], ["N", 0.6667, 0.1667, 0.4926], ["N", 0.8333, 0.5, 0.4926], ["N", 0.0, 0.8333, 0.4926], ["N", 1.0, 0.3333, 0.4926], ["Ga", 0.1667, 0.6667, 0.4492], ["Ga", 0.3333, 1.0, 0.4492], ["Ga", 0.1667, 0.1667, 0.4492], ["Ga", 0.3333, 0.5, 0.4492], ["Ga", 0.5, 0.8333, 0.4492], ["Ga", 0.5, 0.3333, 0.4492], ["Ga", 0.6667, 0.6667, 0.4492], ["Ga", 0.8333, 1.0, 0.4492], ["Ga", 0.6667, 0.1667, 0.4492], ["Ga", 0.8333, 0.5, 0.4492], ["Ga", 0.0, 0.8333, 0.4492], ["Ga", 1.0, 0.3333, 0.4492], ["N", 0.0, 0.5, 0.435], ["N", 0.1667, 0.8333, 0.435], ["N", 0.0, 0.0, 0.435], ["N", 0.1667, 0.3333, 0.435], ["N", 0.3333, 0.6667, 0.435], ["N", 0.3333, 0.1667, 0.435], ["N", 0.5, 0.5, 0.435], ["N", 0.6667, 0.8333, 0.435], ["N", 0.5, 0.0, 0.435], ["N", 0.6667, 0.3333, 0.435], ["N", 0.8333, 0.6667, 0.435], ["N", 0.8333, 0.1667, 0.435], ["Ga", 0.0, 0.5, 0.3916], ["Ga", 0.1667, 0.8333, 0.3916], ["Ga", 0.0, 0.0, 0.3916], ["Ga", 0.1667, 0.3333, 0.3916], ["Ga", 0.3333, 0.6667, 0.3916], ["Ga", 0.3333, 0.1667, 0.3916], ["Ga", 0.5, 0.5, 0.3916], ["Ga", 0.6667, 0.8333, 0.3916], ["Ga", 0.5, 0.0, 0.3916], ["Ga", 0.6667, 0.3333, 0.3916], ["Ga", 0.8333, 0.6667, 0.3916], ["Ga", 0.8333, 0.1667, 0.3916], ["N", 0.1667, 0.6667, 0.3774], ["N", 0.3333, 1.0, 0.3774], ["N", 0.1667, 0.1667, 0.3774], ["N", 0.3333, 0.5, 0.3774], ["N", 0.5, 0.8333, 0.3774], ["N", 0.5, 0.3333, 0.3774], ["N", 0.6667, 0.6667, 0.3774], ["N", 0.8333, 1.0, 0.3774], ["N", 0.6667, 0.1667, 0.3774], ["N", 0.8333, 0.5, 0.3774], ["N", 0.0, 0.8333, 0.3774], ["N", 1.0, 0.3333, 0.3774], ["H", 0.3333, 1.0, 0.3548], ["H", 0.1667, 0.1667, 0.3548], ["H", 0.3333, 0.5, 0.3548], ["H", 0.5, 0.8333, 0.3548], ["H", 0.6667, 0.6667, 0.3548], ["H", 0.6667, 0.1667, 0.3548], ["H", 0.8333, 0.5, 0.3548], ["H", 0.0, 0.8333, 0.3548], ["H", 1.0, 0.3333, 0.3548], ["Ga", 0.0047, 0.5012, 0.001], ["Ga", 0.1593, 0.8304, 0.9969], ["Ga", 0.9966, 0.9975, 0.9994], ["Ga", 0.1639, 0.335, 0.9995], ["Ga", 0.3413, 0.6754, 0.995], ["Ga", 0.324, 0.166, 0.9982], ["Ga", 0.4925, 0.4965, 0.0015], ["Ga", 0.6679, 0.8336, 0.0019], ["Ga", 0.5016, 0.0006, 0.0], ["Ga", 0.6627, 0.3369, 0.0023], ["Ga", 0.8288, 0.6621, 0.0023], ["Ga", 0.8367, 0.1729, 0.0019], ["N", 0.1728, 0.6724, 0.0123], ["N", 0.3306, 0.9995, 0.0111], ["N", 0.1604, 0.1659, 0.0143], ["N", 0.3296, 0.505, 0.0132], ["N", 0.5028, 0.8368, 0.0144], ["N", 0.4923, 0.328, 0.0151], ["N", 0.6616, 0.6635, 0.015], ["N", 0.8339, 0.0033, 0.0141], ["N", 0.6655, 0.1692, 0.0144], ["N", 0.8346, 0.4989, 0.0148], ["N", 0.9961, 0.8311, 0.0147], ["N", 0.0019, 0.3358, 0.0157], ["Ga", 0.1691, 0.6686, 0.0562], ["Ga", 0.3325, 0.9999, 0.0562], ["Ga", 0.1659, 0.1668, 0.0573], ["Ga", 0.3323, 0.5015, 0.0568], ["Ga", 0.4994, 0.833, 0.0574], ["Ga", 0.4983, 0.3319, 0.0579], ["Ga", 0.6658, 0.666, 0.0581], ["Ga", 0.8342, 0.0006, 0.0576], ["Ga", 0.6663, 0.1666, 0.0578], ["Ga", 0.8341, 0.4999, 0.0581], ["Ga", 0.0005, 0.8335, 0.0575], ["Ga", 0.001, 0.334, 0.0582], ["N", 0.0, 0.5, 0.0718], ["N", 0.1667, 0.8333, 0.0718], ["N", 0.0, 0.0, 0.0718], ["N", 0.1667, 0.3333, 0.0718], ["N", 0.3333, 0.6667, 0.0718], ["N", 0.3333, 0.1667, 0.0718], ["N", 0.5, 0.5, 0.0718], ["N", 0.6667, 0.8333, 0.0718], ["N", 0.5, 0.0, 0.0718], ["N", 0.6667, 0.3333, 0.0718], ["N", 0.8333, 0.6667, 0.0718], ["N", 0.8333, 0.1667, 0.0718], ["Ga", 0.0, 0.5, 0.1151], ["Ga", 0.1667, 0.8333, 0.1151], ["Ga", 0.0, 0.0, 0.1151], ["Ga", 0.1667, 0.3333, 0.1151], ["Ga", 0.3333, 0.6667, 0.1151], ["Ga", 0.3333, 0.1667, 0.1151], ["Ga", 0.5, 0.5, 0.1151], ["Ga", 0.6667, 0.8333, 0.1151], ["Ga", 0.5, 0.0, 0.1151], ["Ga", 0.6667, 0.3333, 0.1151], ["Ga", 0.8333, 0.6667, 0.1151], ["Ga", 0.8333, 0.1667, 0.1151], ["N", 0.1667, 0.6667, 0.1293], ["N", 0.3333, 1.0, 0.1293], ["N", 0.1667, 0.1667, 0.1293], ["N", 0.3333, 0.5, 0.1293], ["N", 0.5, 0.8333, 0.1293], ["N", 0.5, 0.3333, 0.1293], ["N", 0.6667, 0.6667, 0.1293], ["N", 0.8333, 1.0, 0.1293], ["N", 0.6667, 0.1667, 0.1293], ["N", 0.8333, 0.5, 0.1293], ["N", 0.0, 0.8333, 0.1293], ["N", 1.0, 0.3333, 0.1293], ["Ga", 0.1667, 0.6667, 0.1727], ["Ga", 0.3333, 1.0, 0.1727], ["Ga", 0.1667, 0.1667, 0.1727], ["Ga", 0.3333, 0.5, 0.1727], ["Ga", 0.5, 0.8333, 0.1727], ["Ga", 0.5, 0.3333, 0.1727], ["Ga", 0.6667, 0.6667, 0.1727], ["Ga", 0.8333, 1.0, 0.1727], ["Ga", 0.6667, 0.1667, 0.1727], ["Ga", 0.8333, 0.5, 0.1727], ["Ga", 0.0, 0.8333, 0.1727], ["Ga", 1.0, 0.3333, 0.1727], ["N", 0.0, 0.5, 0.1869], ["N", 0.1667, 0.8333, 0.1869], ["N", 0.0, 0.0, 0.1869], ["N", 0.1667, 0.3333, 0.1869], ["N", 0.3333, 0.6667, 0.1869], ["N", 0.3333, 0.1667, 0.1869], ["N", 0.5, 0.5, 0.1869], ["N", 0.6667, 0.8333, 0.1869], ["N", 0.5, 0.0, 0.1869], ["N", 0.6667, 0.3333, 0.1869], ["N", 0.8333, 0.6667, 0.1869], ["N", 0.8333, 0.1667, 0.1869], ["Ga", 0.0, 0.5, 0.2303], ["Ga", 0.1667, 0.8333, 0.2303], ["Ga", 0.0, 0.0, 0.2303], ["Ga", 0.1667, 0.3333, 0.2303], ["Ga", 0.3333, 0.6667, 0.2303], ["Ga", 0.3333, 0.1667, 0.2303], ["Ga", 0.5, 0.5, 0.2303], ["Ga", 0.6667, 0.8333, 0.2303], ["Ga", 0.5, 0.0, 0.2303], ["Ga", 0.6667, 0.3333, 0.2303], ["Ga", 0.8333, 0.6667, 0.2303], ["Ga", 0.8333, 0.1667, 0.2303], ["N", 0.1667, 0.6667, 0.2445], ["N", 0.3333, 1.0, 0.2445], ["N", 0.1667, 0.1667, 0.2445], ["N", 0.3333, 0.5, 0.2445], ["N", 0.5, 0.8333, 0.2445], ["N", 0.5, 0.3333, 0.2445], ["N", 0.6667, 0.6667, 0.2445], ["N", 0.8333, 1.0, 0.2445], ["N", 0.6667, 0.1667, 0.2445], ["N", 0.8333, 0.5, 0.2445], ["N", 0.0, 0.8333, 0.2445], ["N", 1.0, 0.3333, 0.2445], ["H", 0.3333, 1.0, 0.2671], ["H", 0.1667, 0.1667, 0.2671], ["H", 0.3333, 0.5, 0.2671], ["H", 0.5, 0.8333, 0.2671], ["H", 0.6667, 0.6667, 0.2671], ["H", 0.6667, 0.1667, 0.2671], ["H", 0.8333, 0.5, 0.2671], ["H", 0.0, 0.8333, 0.2671], ["H", 1.0, 0.3333, 0.2671], ["Al", 0.0725, 0.1123, 0.792], ["O", 0.5114, 0.0957, 0.7168], ["O", 0.0786, 0.0422, 0.9032], ["O", 0.5585, 0.0222, 0.9586], ["Al", 0.6648, 0.5994, 0.7841], ["Al", 0.9326, 0.899, 0.8804], ["Al", 0.5573, 0.8666, 0.9428], ["O", 0.2221, 0.4007, 0.6661], ["O", 0.3916, 0.7792, 0.8211], ["Al", 0.0968, 0.4317, 0.7661], ["O", 0.9193, 0.6324, 0.7065], ["O", 0.4105, 0.8508, 0.7525], ["O", 0.759, 0.2856, 0.7381], ["O", 0.0553, 0.3488, 0.7292], ["O", 0.6647, 0.5155, 0.8182], ["Lu", 0.969, 0.6288, 0.9332], ["O", 0.4383, 0.2997, 0.7174], ["Al", 0.817, 0.8021, 0.9459], ["Al", 0.4336, 0.1704, 0.7382], ["Al", 0.0819, 0.8488, 0.8196], ["O", 0.595, 0.6075, 0.9188], ["O", 0.1595, 0.0248, 0.807], ["O", 0.1333, 0.9319, 0.7072], ["O", 0.4642, 0.7358, 0.7037], ["O", 0.9054, 0.0469, 0.8077], ["O", 0.8778, 0.7719, 0.9109], ["O", 0.6439, 0.9326, 0.9068], ["O", 0.2675, 0.989, 0.9138], ["O", 0.8258, 0.6925, 0.6589], ["Al", 0.0541, 0.1749, 0.8874], ["O", 0.8226, 0.2417, 0.8635], ["O", 0.1954, 0.2803, 0.781], ["O", 0.8513, 0.8233, 0.7055], ["O", 0.3281, 0.4888, 0.8235], ["Al", 0.4437, 0.5336, 0.8946], ["O", 0.6438, 0.5988, 0.7155], ["O", 0.6821, 0.8488, 0.6641], ["O", 0.9876, 0.0232, 0.7571], ["O", 0.1672, 0.5377, 0.8534], ["O", 0.4546, 0.3071, 0.9188], ["Al", 0.1416, 0.3854, 0.8323], ["O", 0.884, 0.509, 0.8584], ["O", 0.755, 0.5365, 0.7612], ["O", 0.3651, 0.9599, 0.8654], ["O", 0.5288, 0.2354, 0.7712], ["Al", 0.6613, 0.0969, 0.7379], ["O", 0.5985, 0.2859, 0.862], ["O", 0.0202, 0.5013, 0.9605], ["O", 0.1134, 0.2467, 0.8531], ["O", 0.4015, 0.2832, 0.8163], ["Al", 0.8228, 0.6784, 0.7314], ["O", 0.1165, 0.8263, 0.9569], ["O", 0.5223, 0.5718, 0.6619], ["O", 0.1836, 0.6341, 0.7108], ["Al", 0.6023, 0.4498, 0.9379], ["O", 0.4652, 0.4445, 0.9625], ["O", 0.9941, 0.5167, 0.7603], ["O", 0.7516, 0.7675, 0.866], ["O", 0.1272, 0.168, 0.7024], ["O", 0.9369, 0.678, 0.8096], ["Al", 0.4834, 0.4651, 0.7289], ["O", 0.8961, 0.1698, 0.6617], ["Lu", 0.9395, 0.4527, 0.7114], ["Al", 0.3337, 0.6873, 0.7341], ["O", 0.4009, 0.7296, 0.9565], ["Al", 0.6857, 0.1983, 0.9493], ["Al", 0.3778, 0.5752, 0.679], ["Al", 0.3564, 0.397, 0.7948], ["O", 0.6536, 0.3332, 0.9604], ["Al", 0.1863, 0.072, 0.6827], ["O", 0.5136, 0.9932, 0.6634], ["O", 0.1743, 0.7899, 0.7946], ["O", 0.0162, 0.5043, 0.6639], ["Al", 0.0177, 0.6704, 0.7749], ["Al", 0.4677, 0.9485, 0.838], ["O", 0.4915, 0.4935, 0.7694], ["Al", 0.1673, 0.6631, 0.6738], ["Al", 0.5122, 0.1463, 0.6789], ["O", 0.9855, 0.7834, 0.7543], ["O", 0.3425, 0.4819, 0.7148], ["O", 0.8709, 0.0224, 0.8753], ["Lu", 0.8146, 0.1781, 0.8181], ["O", 0.4246, 0.0121, 0.806], ["O", 0.702, 0.0096, 0.711], ["O", 0.9584, 0.2153, 0.9125], ["Al", 0.1405, 0.994, 0.9386], ["Al", 0.3494, 0.6361, 0.843], ["O", 0.9556, 0.4404, 0.9071], ["O", 0.9732, 0.9552, 0.9587], ["Al", 0.6479, 0.8519, 0.8715], ["Al", 0.5378, 0.3819, 0.8421], ["Al", 0.8227, 0.5092, 0.8229], ["O", 0.4652, 0.6892, 0.8734], ["O", 0.3199, 0.6761, 0.6575], ["Al", 0.0067, 0.3488, 0.9403], ["O", 0.7425, 0.4882, 0.9076], ["Al", 0.0444, 0.5465, 0.8764], ["Al", 0.5722, 0.8963, 0.6857], ["O", 0.0285, 0.9758, 0.6612], ["O", 0.6824, 0.1978, 0.9101], ["Al", 0.0991, 0.9576, 0.7438], ["O", 0.2665, 0.5771, 0.7661], ["O", 0.6895, 0.8408, 0.9601], ["O", 0.846, 0.2238, 0.9617], ["O", 0.7973, 0.6419, 0.9611], ["Al", 0.7727, 0.3579, 0.8836], ["O", 0.6492, 0.2969, 0.6644], ["O", 0.3475, 0.1324, 0.6644], ["O", 0.542, 0.4961, 0.8688], ["Al", 0.9831, 0.7911, 0.6829], ["Al", 0.7133, 0.3572, 0.7679], ["Al", 0.3487, 0.8369, 0.7875], ["O", 0.7305, 0.7721, 0.7752], ["Al", 0.7914, 0.1172, 0.8929], ["Al", 0.1748, 0.3417, 0.7043], ["O", 0.6318, 0.9727, 0.8468], ["Al", 0.3592, 0.1245, 0.7949], ["O", 0.026, 0.3535, 0.8029], ["O", 0.7222, 0.0521, 0.7712], ["Lu", 0.8976, 0.0379, 0.693], ["Al", 0.8114, 0.9534, 0.775], ["Al", 0.7103, 0.6197, 0.8897], ["O", 0.2755, 0.0652, 0.7576], ["Lu", 0.4652, 0.1475, 0.8978], ["Al", 0.3106, 0.3263, 0.9405], ["O", 0.154, 0.336, 0.9582], ["O", 0.0632, 0.8702, 0.8584], ["O", 0.1273, 0.7901, 0.6607], ["O", 0.7768, 0.3538, 0.8036], ["O", 0.2595, 0.1541, 0.9585], ["O", 0.2834, 0.4021, 0.9073], ["Al", 0.2008, 0.8799, 0.8831], ["O", 0.1172, 0.7065, 0.8944], ["Al", 0.6918, 0.6954, 0.6807]]}, "structure_after_r2scan": {"lattice_angstrom": [[9.567, 5.524, 0.0], [-9.567, 5.524, 0.0], [0.0, 0.0, 45.117]], "sites_fractional": [["Ga", 0.997, 0.4951, 0.6235], ["Ga", 0.1613, 0.8289, 0.6203], ["Ga", 0.0014, 0.9975, 0.621], ["Ga", 0.1705, 0.3417, 0.6261], ["Ga", 0.3308, 0.6667, 0.6174], ["Ga", 0.3369, 0.1652, 0.6226], ["Ga", 0.503, 0.5069, 0.6222], ["Ga", 0.6713, 0.8344, 0.6212], ["Ga", 0.504, 0.9973, 0.6209], ["Ga", 0.6668, 0.3291, 0.625], ["Ga", 0.8326, 0.6662, 0.6194], ["Ga", 0.8406, 0.1674, 0.6243], ["N", 0.1611, 0.6632, 0.6063], ["N", 0.3342, 0.997, 0.6082], ["N", 0.1707, 0.1716, 0.6104], ["N", 0.3342, 0.4992, 0.6074], ["N", 0.5036, 0.8326, 0.607], ["N", 0.5013, 0.3357, 0.6097], ["N", 0.6667, 0.668, 0.6062], ["N", 0.8365, 0.9997, 0.6076], ["N", 0.6714, 0.1655, 0.6084], ["N", 0.8311, 0.4956, 0.6089], ["N", 0.0001, 0.8329, 0.6057], ["N", 0.0048, 0.3346, 0.6087], ["Ga", 0.1645, 0.6656, 0.5637], ["Ga", 0.3334, 0.9995, 0.5645], ["Ga", 0.1675, 0.1686, 0.5656], ["Ga", 0.3329, 0.4983, 0.5644], ["Ga", 0.5013, 0.8339, 0.5638], ["Ga", 0.5009, 0.3341, 0.5654], ["Ga", 0.6663, 0.667, 0.5637], ["Ga", 0.8338, 0.0006, 0.5646], ["Ga", 0.6685, 0.1673, 0.5651], ["Ga", 0.8331, 0.4985, 0.5651], ["Ga", 0.9999, 0.8335, 0.5634], ["Ga", 0.0012, 0.3336, 0.5654], ["N", 0.0, 0.5, 0.5501], ["N", 0.1667, 0.8333, 0.5501], ["N", 0.0, 0.0, 0.5501], ["N", 0.1667, 0.3333, 0.5501], ["N", 0.3333, 0.6667, 0.5501], ["N", 0.3333, 0.1667, 0.5501], ["N", 0.5, 0.5, 0.5501], ["N", 0.6667, 0.8333, 0.5501], ["N", 0.5, 0.0, 0.5501], ["N", 0.6667, 0.3333, 0.5501], ["N", 0.8333, 0.6667, 0.5501], ["N", 0.8333, 0.1667, 0.5501], ["Ga", 0.0, 0.5, 0.5068], ["Ga", 0.1667, 0.8333, 0.5068], ["Ga", 0.0, 0.0, 0.5068], ["Ga", 0.1667, 0.3333, 0.5068], ["Ga", 0.3333, 0.6667, 0.5068], ["Ga", 0.3333, 0.1667, 0.5068], ["Ga", 0.5, 0.5, 0.5068], ["Ga", 0.6667, 0.8333, 0.5068], ["Ga", 0.5, 0.0, 0.5068], ["Ga", 0.6667, 0.3333, 0.5068], ["Ga", 0.8333, 0.6667, 0.5068], ["Ga", 0.8333, 0.1667, 0.5068], ["N", 0.1667, 0.6667, 0.4926], ["N", 0.3333, 1.0, 0.4926], ["N", 0.1667, 0.1667, 0.4926], ["N", 0.3333, 0.5, 0.4926], ["N", 0.5, 0.8333, 0.4926], ["N", 0.5, 0.3333, 0.4926], ["N", 0.6667, 0.6667, 0.4926], ["N", 0.8333, 1.0, 0.4926], ["N", 0.6667, 0.1667, 0.4926], ["N", 0.8333, 0.5, 0.4926], ["N", 0.0, 0.8333, 0.4926], ["N", 1.0, 0.3333, 0.4926], ["Ga", 0.1667, 0.6667, 0.4492], ["Ga", 0.3333, 1.0, 0.4492], ["Ga", 0.1667, 0.1667, 0.4492], ["Ga", 0.3333, 0.5, 0.4492], ["Ga", 0.5, 0.8333, 0.4492], ["Ga", 0.5, 0.3333, 0.4492], ["Ga", 0.6667, 0.6667, 0.4492], ["Ga", 0.8333, 1.0, 0.4492], ["Ga", 0.6667, 0.1667, 0.4492], ["Ga", 0.8333, 0.5, 0.4492], ["Ga", 0.0, 0.8333, 0.4492], ["Ga", 1.0, 0.3333, 0.4492], ["N", 0.0, 0.5, 0.435], ["N", 0.1667, 0.8333, 0.435], ["N", 0.0, 0.0, 0.435], ["N", 0.1667, 0.3333, 0.435], ["N", 0.3333, 0.6667, 0.435], ["N", 0.3333, 0.1667, 0.435], ["N", 0.5, 0.5, 0.435], ["N", 0.6667, 0.8333, 0.435], ["N", 0.5, 0.0, 0.435], ["N", 0.6667, 0.3333, 0.435], ["N", 0.8333, 0.6667, 0.435], ["N", 0.8333, 0.1667, 0.435], ["Ga", 0.0, 0.5, 0.3916], ["Ga", 0.1667, 0.8333, 0.3916], ["Ga", 0.0, 0.0, 0.3916], ["Ga", 0.1667, 0.3333, 0.3916], ["Ga", 0.3333, 0.6667, 0.3916], ["Ga", 0.3333, 0.1667, 0.3916], ["Ga", 0.5, 0.5, 0.3916], ["Ga", 0.6667, 0.8333, 0.3916], ["Ga", 0.5, 0.0, 0.3916], ["Ga", 0.6667, 0.3333, 0.3916], ["Ga", 0.8333, 0.6667, 0.3916], ["Ga", 0.8333, 0.1667, 0.3916], ["N", 0.1667, 0.6667, 0.3774], ["N", 0.3333, 1.0, 0.3774], ["N", 0.1667, 0.1667, 0.3774], ["N", 0.3333, 0.5, 0.3774], ["N", 0.5, 0.8333, 0.3774], ["N", 0.5, 0.3333, 0.3774], ["N", 0.6667, 0.6667, 0.3774], ["N", 0.8333, 1.0, 0.3774], ["N", 0.6667, 0.1667, 0.3774], ["N", 0.8333, 0.5, 0.3774], ["N", 0.0, 0.8333, 0.3774], ["N", 1.0, 0.3333, 0.3774], ["H", 0.3333, 1.0, 0.3548], ["H", 0.1667, 0.1667, 0.3548], ["H", 0.3333, 0.5, 0.3548], ["H", 0.5, 0.8333, 0.3548], ["H", 0.6667, 0.6667, 0.3548], ["H", 0.6667, 0.1667, 0.3548], ["H", 0.8333, 0.5, 0.3548], ["H", 0.0, 0.8333, 0.3548], ["H", 1.0, 0.3333, 0.3548], ["Ga", 0.0047, 0.5003, 0.0009], ["Ga", 0.1589, 0.8299, 0.9968], ["Ga", 0.9963, 0.9967, 0.9989], ["Ga", 0.164, 0.3345, 0.9991], ["Ga", 0.3407, 0.6752, 0.9951], ["Ga", 0.3237, 0.1653, 0.998], ["Ga", 0.4928, 0.496, 0.001], ["Ga", 0.6676, 0.8332, 0.0015], ["Ga", 0.5015, 0.9998, 1.0], ["Ga", 0.6629, 0.3366, 0.0026], ["Ga", 0.8292, 0.6619, 0.0021], ["Ga", 0.8373, 0.1727, 0.002], ["N", 0.1724, 0.672, 0.0124], ["N", 0.3308, 0.9992, 0.011], ["N", 0.1603, 0.1653, 0.014], ["N", 0.33, 0.5045, 0.013], ["N", 0.503, 0.8365, 0.0144], ["N", 0.4922, 0.3276, 0.015], ["N", 0.6617, 0.6633, 0.0147], ["N", 0.8338, 0.0026, 0.0139], ["N", 0.6657, 0.1686, 0.0145], ["N", 0.835, 0.4989, 0.0149], ["N", 0.9962, 0.8312, 0.0147], ["N", 0.0026, 0.3355, 0.0158], ["Ga", 0.169, 0.6686, 0.0562], ["Ga", 0.3325, 0.9999, 0.0561], ["Ga", 0.1656, 0.1667, 0.0571], ["Ga", 0.3322, 0.5014, 0.0566], ["Ga", 0.4995, 0.833, 0.0574], ["Ga", 0.498, 0.332, 0.0579], ["Ga", 0.6657, 0.666, 0.0579], ["Ga", 0.8342, 0.0004, 0.0575], ["Ga", 0.6662, 0.1665, 0.0578], ["Ga", 0.8343, 0.5001, 0.058], ["Ga", 0.0003, 0.8336, 0.0574], ["Ga", 0.0013, 0.334, 0.0582], ["N", 0.0, 0.5, 0.0718], ["N", 0.1667, 0.8333, 0.0718], ["N", 0.0, 0.0, 0.0718], ["N", 0.1667, 0.3333, 0.0718], ["N", 0.3333, 0.6667, 0.0718], ["N", 0.3333, 0.1667, 0.0718], ["N", 0.5, 0.5, 0.0718], ["N", 0.6667, 0.8333, 0.0718], ["N", 0.5, 0.0, 0.0718], ["N", 0.6667, 0.3333, 0.0718], ["N", 0.8333, 0.6667, 0.0718], ["N", 0.8333, 0.1667, 0.0718], ["Ga", 0.0, 0.5, 0.1151], ["Ga", 0.1667, 0.8333, 0.1151], ["Ga", 0.0, 0.0, 0.1151], ["Ga", 0.1667, 0.3333, 0.1151], ["Ga", 0.3333, 0.6667, 0.1151], ["Ga", 0.3333, 0.1667, 0.1151], ["Ga", 0.5, 0.5, 0.1151], ["Ga", 0.6667, 0.8333, 0.1151], ["Ga", 0.5, 0.0, 0.1151], ["Ga", 0.6667, 0.3333, 0.1151], ["Ga", 0.8333, 0.6667, 0.1151], ["Ga", 0.8333, 0.1667, 0.1151], ["N", 0.1667, 0.6667, 0.1293], ["N", 0.3333, 1.0, 0.1293], ["N", 0.1667, 0.1667, 0.1293], ["N", 0.3333, 0.5, 0.1293], ["N", 0.5, 0.8333, 0.1293], ["N", 0.5, 0.3333, 0.1293], ["N", 0.6667, 0.6667, 0.1293], ["N", 0.8333, 1.0, 0.1293], ["N", 0.6667, 0.1667, 0.1293], ["N", 0.8333, 0.5, 0.1293], ["N", 0.0, 0.8333, 0.1293], ["N", 1.0, 0.3333, 0.1293], ["Ga", 0.1667, 0.6667, 0.1727], ["Ga", 0.3333, 1.0, 0.1727], ["Ga", 0.1667, 0.1667, 0.1727], ["Ga", 0.3333, 0.5, 0.1727], ["Ga", 0.5, 0.8333, 0.1727], ["Ga", 0.5, 0.3333, 0.1727], ["Ga", 0.6667, 0.6667, 0.1727], ["Ga", 0.8333, 1.0, 0.1727], ["Ga", 0.6667, 0.1667, 0.1727], ["Ga", 0.8333, 0.5, 0.1727], ["Ga", 0.0, 0.8333, 0.1727], ["Ga", 1.0, 0.3333, 0.1727], ["N", 0.0, 0.5, 0.1869], ["N", 0.1667, 0.8333, 0.1869], ["N", 0.0, 0.0, 0.1869], ["N", 0.1667, 0.3333, 0.1869], ["N", 0.3333, 0.6667, 0.1869], ["N", 0.3333, 0.1667, 0.1869], ["N", 0.5, 0.5, 0.1869], ["N", 0.6667, 0.8333, 0.1869], ["N", 0.5, 0.0, 0.1869], ["N", 0.6667, 0.3333, 0.1869], ["N", 0.8333, 0.6667, 0.1869], ["N", 0.8333, 0.1667, 0.1869], ["Ga", 0.0, 0.5, 0.2303], ["Ga", 0.1667, 0.8333, 0.2303], ["Ga", 0.0, 0.0, 0.2303], ["Ga", 0.1667, 0.3333, 0.2303], ["Ga", 0.3333, 0.6667, 0.2303], ["Ga", 0.3333, 0.1667, 0.2303], ["Ga", 0.5, 0.5, 0.2303], ["Ga", 0.6667, 0.8333, 0.2303], ["Ga", 0.5, 0.0, 0.2303], ["Ga", 0.6667, 0.3333, 0.2303], ["Ga", 0.8333, 0.6667, 0.2303], ["Ga", 0.8333, 0.1667, 0.2303], ["N", 0.1667, 0.6667, 0.2445], ["N", 0.3333, 1.0, 0.2445], ["N", 0.1667, 0.1667, 0.2445], ["N", 0.3333, 0.5, 0.2445], ["N", 0.5, 0.8333, 0.2445], ["N", 0.5, 0.3333, 0.2445], ["N", 0.6667, 0.6667, 0.2445], ["N", 0.8333, 1.0, 0.2445], ["N", 0.6667, 0.1667, 0.2445], ["N", 0.8333, 0.5, 0.2445], ["N", 0.0, 0.8333, 0.2445], ["N", 1.0, 0.3333, 0.2445], ["H", 0.3333, 1.0, 0.2671], ["H", 0.1667, 0.1667, 0.2671], ["H", 0.3333, 0.5, 0.2671], ["H", 0.5, 0.8333, 0.2671], ["H", 0.6667, 0.6667, 0.2671], ["H", 0.6667, 0.1667, 0.2671], ["H", 0.8333, 0.5, 0.2671], ["H", 0.0, 0.8333, 0.2671], ["H", 1.0, 0.3333, 0.2671], ["Al", 0.0709, 0.1031, 0.7925], ["O", 0.4937, 0.0867, 0.7161], ["O", 0.0754, 0.0352, 0.9024], ["O", 0.5588, 0.0198, 0.9587], ["Al", 0.6601, 0.5902, 0.7847], ["Al", 0.933, 0.8896, 0.88], ["Al", 0.5551, 0.8634, 0.9423], ["O", 0.2205, 0.397, 0.6667], ["O", 0.3891, 0.7649, 0.8208], ["Al", 0.0988, 0.449, 0.7661], ["O", 0.9096, 0.6228, 0.7059], ["O", 0.4386, 0.8714, 0.7524], ["O", 0.7421, 0.2639, 0.7384], ["O", 0.0623, 0.3614, 0.7299], ["O", 0.6628, 0.5046, 0.8183], ["Lu", 0.9709, 0.6247, 0.933], ["O", 0.4231, 0.2957, 0.7185], ["Al", 0.8144, 0.7963, 0.9453], ["Al", 0.4213, 0.1642, 0.7381], ["Al", 0.082, 0.8392, 0.8196], ["O", 0.6006, 0.6044, 0.9187], ["O", 0.1561, 0.0143, 0.8076], ["O", 0.1238, 0.927, 0.7068], ["O", 0.4642, 0.737, 0.7026], ["O", 0.9056, 0.0417, 0.8086], ["O", 0.8795, 0.7666, 0.9108], ["O", 0.6398, 0.9282, 0.9063], ["O", 0.2652, 0.9835, 0.9133], ["O", 0.8194, 0.6904, 0.6588], ["Al", 0.0441, 0.1629, 0.8866], ["O", 0.8192, 0.231, 0.8639], ["O", 0.1973, 0.27, 0.7825], ["O", 0.8436, 0.8168, 0.7057], ["O", 0.3298, 0.4795, 0.8235], ["Al", 0.4493, 0.532, 0.8946], ["O", 0.6357, 0.5933, 0.7155], ["O", 0.6806, 0.8485, 0.6639], ["O", 0.9817, 0.0155, 0.7578], ["O", 0.1709, 0.5309, 0.8538], ["O", 0.4568, 0.3001, 0.9191], ["Al", 0.1426, 0.3803, 0.8316], ["O", 0.8872, 0.4997, 0.8579], ["O", 0.7434, 0.5239, 0.7606], ["O", 0.3669, 0.9497, 0.8654], ["O", 0.5182, 0.2234, 0.7711], ["Al", 0.6261, 0.0613, 0.7412], ["O", 0.6012, 0.2791, 0.8626], ["O", 0.0192, 0.4966, 0.9606], ["O", 0.1032, 0.2388, 0.8527], ["O", 0.4011, 0.2677, 0.8178], ["Al", 0.8142, 0.6685, 0.7313], ["O", 0.1159, 0.8235, 0.9568], ["O", 0.518, 0.5715, 0.6617], ["O", 0.1887, 0.6519, 0.7114], ["Al", 0.6041, 0.4447, 0.9377], ["O", 0.4666, 0.4412, 0.9623], ["O", 0.9819, 0.5122, 0.7592], ["O", 0.7548, 0.7592, 0.8653], ["O", 0.1183, 0.1653, 0.7031], ["O", 0.9338, 0.6701, 0.8094], ["Al", 0.4764, 0.4627, 0.73], ["O", 0.8824, 0.1645, 0.6628], ["Lu", 0.9203, 0.4361, 0.7115], ["Al", 0.342, 0.7078, 0.7322], ["O", 0.3986, 0.7293, 0.9567], ["Al", 0.6864, 0.1958, 0.9498], ["Al", 0.3731, 0.573, 0.6792], ["Al", 0.3578, 0.3799, 0.7967], ["O", 0.6551, 0.3311, 0.9608], ["Al", 0.1781, 0.0698, 0.683], ["O", 0.5096, 0.9906, 0.6628], ["O", 0.1715, 0.7816, 0.7935], ["O", 0.0119, 0.4988, 0.6647], ["Al", 0.0129, 0.6669, 0.7744], ["Al", 0.4644, 0.9359, 0.8367], ["O", 0.4848, 0.4864, 0.7705], ["Al", 0.1599, 0.6606, 0.6745], ["Al", 0.5041, 0.1405, 0.6788], ["O", 0.9759, 0.7753, 0.7537], ["O", 0.3392, 0.4857, 0.7157], ["O", 0.8623, 0.0092, 0.8757], ["Lu", 0.8118, 0.1703, 0.8179], ["O", 0.4176, 0.9956, 0.8053], ["O", 0.691, 0.0019, 0.712], ["O", 0.9549, 0.205, 0.913], ["Al", 0.1387, 0.9896, 0.9382], ["Al", 0.353, 0.6268, 0.8435], ["O", 0.9583, 0.4338, 0.9072], ["O", 0.9707, 0.9503, 0.9583], ["Al", 0.6564, 0.8514, 0.8704], ["Al", 0.5388, 0.3724, 0.8428], ["Al", 0.8225, 0.4999, 0.8226], ["O", 0.4718, 0.685, 0.8732], ["O", 0.3104, 0.6694, 0.6577], ["Al", 0.0066, 0.3438, 0.94], ["O", 0.7462, 0.4834, 0.9076], ["Al", 0.0475, 0.5395, 0.8764], ["Al", 0.5714, 0.8974, 0.6848], ["O", 0.0216, 0.9752, 0.6613], ["O", 0.6839, 0.1946, 0.9108], ["Al", 0.0904, 0.9496, 0.7437], ["O", 0.2654, 0.6165, 0.767], ["O", 0.6871, 0.8367, 0.9596], ["O", 0.8465, 0.2211, 0.9619], ["O", 0.7972, 0.638, 0.9611], ["Al", 0.7743, 0.3513, 0.8836], ["O", 0.6418, 0.2915, 0.6644], ["O", 0.3392, 0.1283, 0.6645], ["O", 0.5444, 0.4888, 0.8692], ["Al", 0.9754, 0.7856, 0.683], ["Al", 0.7032, 0.3432, 0.7677], ["Al", 0.3401, 0.8049, 0.7857], ["O", 0.7254, 0.7634, 0.7765], ["Al", 0.7867, 0.1099, 0.8938], ["Al", 0.1741, 0.3409, 0.7052], ["O", 0.6311, 0.9639, 0.845], ["Al", 0.3536, 0.1078, 0.7949], ["O", 0.0336, 0.3623, 0.8018], ["O", 0.7166, 0.0413, 0.7732], ["Lu", 0.8884, 0.0334, 0.694], ["Al", 0.8068, 0.945, 0.7765], ["Al", 0.7131, 0.6129, 0.8893], ["O", 0.2657, 0.0539, 0.7575], ["Lu", 0.4663, 0.1394, 0.8977], ["Al", 0.3128, 0.3228, 0.94], ["O", 0.1549, 0.3337, 0.9579], ["O", 0.064, 0.8605, 0.8584], ["O", 0.1174, 0.7839, 0.6603], ["O", 0.7723, 0.3437, 0.8032], ["O", 0.2577, 0.1497, 0.9582], ["O", 0.2899, 0.4028, 0.9075], ["Al", 0.2027, 0.8722, 0.883], ["O", 0.1182, 0.6994, 0.8945], ["Al", 0.6858, 0.6925, 0.681]]}, "definitions": "The barrier for holes is the channel's valence edge less the insulator's, and that for electrons is the insulator's conduction edge less the channel's. By our own rule, the glass's valence edge passes over one filled level for every 20 anions, which in oxides usually puts it 0.2 to 0.7 eV under the highest, and with nitrogen can put it further. Its conduction edge passes over up to as many empty levels that are spread over fewer than ten atoms.", "run_times": ["r²SCAN and HSE06 on the channel's crystal (4 atoms): 11 s on 16 vCPUs (Intel Xeon).", "melt, quench and vibrations of the glass with PET-MAD, 6 runs (120 atoms): 3,182 to 3,355 s each on 4 vCPUs (AMD EPYC).", "r²SCAN relaxation of the glass in the DFT code, 6 runs (120 atoms): 124 to 582 s each on 16 vCPUs (AMD EPYC, Intel Xeon).", "levels of the glass in the DFT code, once with HSE06 and twice with dielectric-dependent PBE0, 6 runs (120 atoms): 195 to 368 s each on 16 vCPUs (AMD EPYC, Intel Xeon).", "melt and quench of the insulator on the channel with PET-MAD, 10 runs (302 atoms): 907 to 1,875 s each on 16 vCPUs (AMD EPYC, Intel Xeon).", "r²SCAN relaxation of the stack in the DFT code, 10 runs (392 atoms): 325 to 729 s each on 16 vCPUs (AMD EPYC, Intel Xeon)."]}